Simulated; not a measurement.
{"step": "CHNH* → CNH* + H*", "face": "CoSi(100)", "about": "Part of a network of reactions for the thermal atomic layer deposition of CoSi on itself. The slab was cut from the crystal at rev-vdW-DF2's lattice (a = 4.419 Å), and is 7.5 Å thick, with its lowest 50% of atoms held and Co and Si outermost. In rev-vdW-DF2 it had the lowest surface energy, by only 1 to 3%, of 29 endings of 6 low-index faces that aren't polar, each in its smallest cell, at chemical potentials midway between those of the film's equilibria with its two neighbouring solids. In rev-vdW-DF2's tests of this slab with Cl, CO and an adatom, a finer k-mesh than the energies' moved an energy of adsorption by up to 0.008 eV (0.5%), a wider cell (where the site was the same) by 0.005 eV (0.3%), and more held layers by 0.01 eV (0.7%), where the percentages are of those energies' mean size. The clean slab has no moment in rev-vdW-DF2, but r²SCAN+rVV10 has a magnetic state that is 20 meV an atom lower, which isn't used.", "method": "Plane-wave PAW DFT in our DFT code. rev-vdW-DF2 made the structures and vibrations, from starts that learned potentials proposed, and r²SCAN+rVV10, optB88-vdW and RPBE are single points on those structures. optB88-vdW is close kin to rev-vdW-DF2, so their agreement shows little, and RPBE has no dispersion, so it binds large fragments too weakly. A star marks what is adsorbed. Each fragment is alone in its cell on a clean face, where a film that grows is crowded and rough. Energies are electronic, with no zero-point energy unless they say so. The slab is Co48Si48, with its lowest 48 atoms held, in a cell of 1.17 nm² by 25 Å, with a dipole correction. Its k-mesh is 2×2 shifted for structures and 3×3 for energies, which are extrapolated from a Gaussian smearing of 0.2 eV. Each energy had a search for lower electronic states. rev-vdW-DF2's also tested for a magnet, and the other methods have spin only where it found one. Wavenumbers are with the slab held still, so by the reduced mass the stretch of a bond to one of its atoms is too low, by up to about half where that atom is much the lighter. Reactants and products are each at their lowest found, and apart, from runs that aren't among those timed here. Atoms count as bonded within 1.22 times the sum of their covalent radii plus 0.1 Å, and hollows of different stacking aren't told apart.", "search": "The learned potential PET-MAD began 18 scans and 40 guesses with the bonds half made, and refined the lowest, which it also tried at 24 other places. Another learned potential climbed from 32 copies of the lowest tops. DFT tried 4 of the lowest paths, and a lower one may exist. Moves between sites and conformers are taken to be faster than the step. One calculator jumped between all these structures, which is the likely cause of any warning on its trajectory's energy.", "known_errors": ["Against 15 barriers of small molecules on Ru, Rh, Ir and NiAl, derived from measurements (three are those of functionals that match molecular beams, one of them RPBE), the mean absolute error was 0.41 eV (46% of the mean size) in rev-vdW-DF2, 0.50 (55%) in r²SCAN+rVV10, 0.35 (39%) in optB88-vdW and 0.16 (18%) in RPBE. On average rev-vdW-DF2 put the 7 from the gas 0.56 eV (77%) too low, the 5 splittings on the surface 0.29 eV (31%) too low and the 3 recombinations 0.28 eV (22%) too high. In rev-vdW-DF2, 29 differences between them of over 0.2 eV (0.87 on average) were 58% off, and 86% had the right sign. So rev-vdW-DF2 missed our pass mark (0.2 eV and 25%, with differences under 50% off and 85% right in sign). RPBE met it. Trends between faces are barely tested. No measured case had a halogen, a precursor or a large ligand, or was on Mo or a silicide.", "A random 162 steps were searched again on PET-MAD alone, about three times as hard and from another seed. In rev-vdW-DF2 its top was over 0.1 eV lower (about 14% of a typical barrier) in 24, and that much higher in 11. Only 10 of the lower ones were converged saddles that lead to the products, and those were at most 0.5 eV lower.", "As a test of the program alone, VASP made r²SCAN+rVV10 single points on the same structures for 1099 steps of smaller fragments without spin. Its barriers differed from our DFT code's by a mean 0.004 eV (0.6% of their mean size), and by at most 0.03."], "outcome": "The top is a saddle that was converged on DFT's forces, with a negative curvature along its mode. DFT relaxations from its two sides gave the structures before and after it. Those could stop at 0.05 eV/Å, so either may be a shelf and no true minimum.", "top_above_the_reactants_eV": {"rev-vdW-DF2": 0.93, "r²SCAN+rVV10": 0.95, "optB88-vdW": 0.99, "RPBE": 0.85, "range": "0.14 eV, 15% of their mean size (0.06 eV without RPBE)"}, "reaction_energy_eV": {"rev-vdW-DF2": 0.29, "r²SCAN+rVV10": 0.29, "optB88-vdW": 0.29, "RPBE": 0.18, "range": "0.11 eV, 42% of their mean size (0.00 eV without RPBE)", "signs": "agree"}, "rates": {"about": "By transition-state theory, at kT/h over the highest in free energy of the top and the two sides, with no tunnelling, diffusion or count of equivalent paths. Where two fragments meet, a constant is per site, and is to be multiplied by both coverages. The adsorbate's atoms vibrate harmonically on a rigid slab, with imaginary modes and those under 50 cm⁻¹ raised to that, which understates the entropy of what is loosely bound.", "°C": [200, 300, 400], "forward": {"rev-vdW-DF2_zero_point_change_to_the_top_eV": -0.19, "rev-vdW-DF2_prefactor_over_the_top_at_300_°C_per_s": "1.5e+14", "log10_rate_constant_per_s": {"rev-vdW-DF2": [6.1, 7.6, 8.7], "r²SCAN+rVV10": [5.9, 7.5, 8.6], "optB88-vdW": [5.5, 7.1, 8.3], "RPBE": [7.0, 8.3, 9.3], "range": [1.5, 1.2, 1.0], "range_without_RPBE": [0.6, 0.5, 0.4]}}, "backward": {"rev-vdW-DF2_zero_point_change_to_the_top_eV": -0.01, "rev-vdW-DF2_prefactor_over_the_top_at_300_°C_per_s": "2.7e+12", "log10_rate_constant_per_s": {"rev-vdW-DF2": [5.6, 6.8, 7.7], "r²SCAN+rVV10": [5.5, 6.7, 7.6], "optB88-vdW": [5.0, 6.3, 7.3], "RPBE": [5.3, 6.5, 7.4], "range": [0.6, 0.5, 0.4], "range_without_RPBE": [0.6, 0.5, 0.4]}}}, "in_rev-vdW-DF2": {"apart": {"CHNH*": "C to 1 Co; N to 1 Si", "CNH*": "C to 1 Co", "H*": "H to 1 Co and 1 Si"}, "along_the_path": {"before": {"eV_against_the_top_on_the_structures_mesh": -0.06, "parting_C1–H2_Å": 1.23, "bonded": "C to 1 Co; H to 1 Co"}, "top": {"eV_against_the_top_on_the_structures_mesh": 0.0, "parting_C1–H2_Å": 1.54, "bonded": "C to 1 Co; H to 1 Co"}, "after": {"eV_against_the_top_on_the_structures_mesh": -0.15, "parting_C1–H2_Å": 2.19, "bonded": "C to 1 Co; H to 1 Co and 1 Si"}}, "at_the_top": {"bonds_to_the_slab_Å": {"C1–Co(s)": [1.74], "H2–Co(s)": [1.52]}, "own_bonds_Å": {"C1–N3": 1.21, "N3–H4": 1.01}, "bader_charge_e": -0.17, "bader_charges_e": {"C1": 0.68, "H2": -0.02, "N3": -1.29, "H4": 0.46}, "work_function_eV": {"clean": 4.79, "with_it": 4.49}, "d_band_centre_of_the_bonded_atoms_when_clean_eV": -1.05, "largest_move_of_a_slab_atom_Å": 0.24, "wavenumbers_cm-1": "538i 61 67 272 386 426 446 495 660 1871 1894 3545", "structure_Å": "C1 0.00 0.00 1.79; H2 1.02 1.09 1.41; N3 -0.23 -0.22 2.96; H4 -0.85 -0.89 3.41; Co(s) 0.42 0.44 0.16"}}, "run_times": ["a search for a fragment's poses with the learned potential PET-MAD (100 atoms): 266 s on 16 vCPUs (AMD EPYC).", "a search for a step's saddles with the learned potential PET-MAD (100 atoms): 1,047 s on 16 vCPUs (AMD EPYC).", "rev-vdW-DF2 search for a saddle and its ends in our DFT code, with the learned potential PET-MAD choosing the steps, 2 runs (100 atoms): 436 to 830 s each on 16 vCPUs (AMD EPYC).", "rev-vdW-DF2 relaxation of a slab in our DFT code (96 atoms): 26 s on 16 vCPUs (AMD EPYC).", "rev-vdW-DF2 single point on a slab in our DFT code, with a search for lower electronic states, 3 runs (96 to 100 atoms): 18 to 706 s each on 16 vCPUs (AMD EPYC, Intel Xeon).", "r²SCAN+rVV10 single point on a slab in our DFT code, with a search for lower electronic states, 2 runs (96 to 100 atoms): 173 to 346 s each on 16 vCPUs (AMD EPYC).", "optB88-vdW single point on a slab in our DFT code, with a search for lower electronic states, 2 runs (96 to 100 atoms): 42 to 93 s each on 16 vCPUs (AMD EPYC).", "RPBE single point on a slab in our DFT code, with a search for lower electronic states, 2 runs (96 to 100 atoms): 36 to 61 s each on 16 vCPUs (AMD EPYC).", "searches for saddles and their ends with a learned potential, and not DFT (100 atoms): 28 s on one shared H100.", "rev-vdW-DF2 force constants of an adsorbate by finite differences in our DFT code (100 atoms): 521 s on 16 vCPUs (AMD EPYC)."]}